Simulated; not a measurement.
{"formula": "TiNbMnRu", "space_group": "P4mm", "property": "Mössbauer parameters", "of": {"nucleus": "99Ru"}, "method": {"name": "r²SCAN", "program": "dft", "known_error": "In our tests its isomer shifts missed 11 measured ones by 0.06 mm/s on average, of a range of 1.9."}, "notes": ["The parameters are for atoms at rest. Velocities are for the γ ray of 89.4 keV. The coupling is eQVzz, for the excited level's tabulated quadrupole moment Q of +231 mb (Stone, IAEA, INDC(NDS)-0833, 2021).", "The isomer shift is against Ru metal, from the density at the nucleus by a straight line that is fitted to the measured shifts of 11 sites. Four of those are complex ions, which we calculated in salts of our own choice. We haven't compared this nucleus's calculated couplings with measured ones."], "structure": {"cell": {"a": 3.062, "c": 6.126}, "sites": [["Ti", "1a", 0, 0, 0], ["Nb", "1a", 0, 0, 0.4813], ["Mn", "1b", 0.5, 0.5, 0.241], ["Ru", "1b", 0.5, 0.5, 0.7477]], "relaxed_in": "r²SCAN", "starting_structure": "a calculated one from the Alexandria database"}, "values": {"sites": {"Ru": {"isomer_shift_mm_per_s": 0.07, "quadrupole_coupling_mm_per_s": -0.02, "Vzz_1e21_V_per_m2": -0.31, "asymmetry": 0, "Vzz_axis": "along c"}}}, "ground_state": {"method": "r²SCAN", "program": "dft", "energy_above_hull_meV_per_atom": 70, "magnetic_order": "none"}, "notes_on_the_results": {"notes": ["By Löwdin's projections, Ru's d orbitals hold 7.38 electrons, and dxy + dx²−y² − (dxz + dyz)/2 − dz² is +0.03, with z along the axis of Vzz. These counts move charge from anions to cations, so they compare only between sites with like neighbours, and to about 0.03 electron. A positive imbalance makes Vzz more positive, but uneven p orbitals, which aren't counted, often outweigh it."]}, "run_times": {"this_property": ["r²SCAN single point with electric field gradients (4 atoms, 16,848 k-points): 30 s on 16 vCPUs (AMD EPYC).", "r²SCAN single point with electric field gradients (4 atoms, 6,498 k-points): 47 s on 4 vCPUs (AMD EPYC).", "r²SCAN single point (4 atoms, 3,584 k-points): 40 s on 4 vCPUs (AMD EPYC).", "Together these used 14 vCPU-minutes."]}}